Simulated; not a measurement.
{"formula": "La2WN4", "space_group": "Fddd", "property": "band gap under pressure", "method": {"name": "r²SCAN, from cells of slightly less and more volume with the shape and atoms relaxed, at 0 K", "program": "dft", "known_error": "In our tests of r²SCAN on nine mostly stiff crystals without moments, the gap's dE/d ln V was on average 1.0 eV from the measured one and its dE/dP 7 meV per GPa, though a soft crystal's error per GPa can be many times that."}, "notes": ["The slopes leave out spin–orbit coupling, which can change them.", "The remaining notes are on the crystal's structure and ground state.", "The gap in r²SCAN is typically 20 to 30% too narrow, by our tests."], "caution": "Some of these results are doubtful; see the notes after them.", "structure": {"origin_choice": 2, "cell": {"a": 6.758, "b": 10.691, "c": 13.222}, "sites": [["La", "16f", 0.125, 0.4369, 0.125], ["W", "8a", 0.125, 0.125, 0.125], ["N", "32h", 0.0324, 0.2631, 0.4477]], "relaxed_in": "r²SCAN", "starting_structure": "a guess, made by putting other elements into another crystal's structure, and relaxing or resizing it with learned potentials"}, "values": {"gap_slope_with_pressure_meV_per_GPa": 5.4, "gap_slope_with_log_volume_eV": -0.63, "least_direct_gap_slope_with_log_volume_eV": -1.25, "hydrostatic_bulk_modulus_GPa": 117}, "ground_state": {"method": "r²SCAN", "program": "dft", "energy_above_hull_meV_per_atom": 0, "band_gap_eV": 1.85, "band_gap_with_spin_orbit_eV": 1.86, "magnetic_order": "none"}, "notes_on_the_results": {"notes": ["With 2% less and more volume (steps of 0.02 in ln V), and the shape and atoms relaxed, the pressure changes by +2.44 and −2.22 GPa, which is a bulk modulus of 117 GPa. Each 1% of volume changes a by 0.41%, b by 0.40% and c by 0.19%.", "The r²SCAN gap changes by +14 meV when squeezed and by −12 meV when stretched, so dE/d ln V is −0.63 eV and dE/dP is 5.4 meV per GPa.", "The least direct gap changes by +25 meV when squeezed and by −25 meV when stretched, so its dE/d ln V is −1.25 eV and its dE/dP is 10.7 meV per GPa.", "A slope of under 1 eV in the volume is within the method's error, so even its sign is unsure."]}, "run_times": {"this_property": ["r²SCAN relaxation in a fixed cell, 6 runs (14 atoms, 189 k-points): from 9 s (2 steps) to 18 s (4 steps) on 16 vCPUs (AMD EPYC), summing to 84 s.", "r²SCAN single point with band energies, 3 runs (14 atoms, 45 k-points, bands at 50 k-points): 21 to 22 s each on 4 vCPUs (AMD EPYC), summing to 65 s.", "Together these used 27 vCPU-minutes."]}}